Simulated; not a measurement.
{"formula": "In(NO3)3", "space_group": "Cc", "property": "Seebeck coefficient against doping and temperature", "of": {"carriers": "electrons"}, "method": {"name": "Boltzmann equation at a constant relaxation time, on HSE06's bands with spin–orbit coupling, as our own script fitted them to its levels and r²SCAN's", "program": "The DFT code and BoltzTraP2 26.3.1", "known_error": "In our only tests with gaps over 1 eV in r²SCAN, on three oxides and TiCoSb, whose gaps reach 2.2 eV, it fell short of all 14 measured coefficients, typically by a third."}, "notes": ["BoltzTraP2 interpolated the bands from 58 k-points that symmetry leaves distinct, and misses further points near the edges by about 1 meV.", "Each mass is that of one parabolic band with as many electrons and the same conductivity or Seebeck coefficient.", "The values without an axis are for grains of all orientations side by side. In so low a symmetry the axes are the conductivity's principal ones, which are found anew at each doping and temperature.", "While one sign of carrier conducts, the coefficient depends on how the relaxation time changes with energy, and not on its length. The second set of values has scattering in proportion to the density of states, which in doped crystals missed measurements by more, nearly always falling short, and sometimes had the wrong sign.", "Doping only moves the Fermi level in the static crystal's bands, which is crude at 10²¹ per cm³. Phonon drag and polarons are left out, and whether the crystal can be so doped or so heated isn't calculated.", "The remaining notes are on the crystal's structure and ground state.", "The gap in r²SCAN is typically 20 to 30% too narrow, by our tests."], "caution": "Some of these results are doubtful; see the notes after them.", "structure": {"cell": {"a": 13.713, "b": 7.641, "c": 8.842, "beta": 122.23}, "sites": [["In", "4a", 0, 0.2292, 0], ["N", "4a", 0.0294, 0.4918, 0.7616], ["N", "4a", 0.2309, 0.162, 0.1845], ["N", "4a", 0.4321, 0.4388, 0.6996], ["O", "4a", 0.0424, 0.3321, 0.8116], ["O", "4a", 0.0559, 0.3864, 0.3635], ["O", "4a", 0.1615, 0.0593, 0.0649], ["O", "4a", 0.1908, 0.2958, 0.2156], ["O", "4a", 0.3361, 0.1312, 0.2678], ["O", "4a", 0.3648, 0.3312, 0.5858], ["O", "4a", 0.4074, 0.5103, 0.8023], ["O", "4a", 0.4879, 0.0118, 0.5952], ["O", "4a", 0.5246, 0.4723, 0.7075]], "relaxed_in": "r²SCAN", "starting_structure": "a calculated one from the Alexandria database"}, "values": {"net_doping_per_cm3": [1e+18, 1e+19, 1e+20, 1e+21], "seebeck_coefficient_microvolt_per_K": {"300 K": [-766, -567, -369, -169], "600 K": [-797, -598, -400, -197], "900 K": [-817, -618, -420, -218]}, "seebeck_coefficient_with_scattering_by_density_of_states_microvolt_per_K": {"300 K": [-728, -530, -334, -149], "600 K": [-793, -594, -396, -198], "900 K": [-827, -629, -431, -233]}, "seebeck_coefficient_by_axis_microvolt_per_K": {"best conducting": {"300 K": [-765, -566, -368, -167], "600 K": [-792, -594, -395, -191], "900 K": [-809, -610, -412, -209]}, "second": {"300 K": [-768, -570, -372, -172], "600 K": [-794, -596, -397, -192], "900 K": [-809, -611, -412, -209]}, "third": {"300 K": [-768, -570, -372, -181], "600 K": [-832, -633, -435, -237], "900 K": [-867, -669, -471, -273]}}, "conductivity_over_relaxation_time_1e18_per_ohm_m_s": {"300 K": [0.003, 0.03, 0.29, 2.7], "600 K": [0.002, 0.02, 0.19, 1.8], "900 K": [0.0014, 0.014, 0.14, 1.3]}, "conductivity_over_relaxation_time_by_axis_1e18_per_ohm_m_s": {"best conducting": {"300 K": [0.0062, 0.062, 0.62, 5.7], "600 K": [0.004, 0.04, 0.4, 3.7], "900 K": [0.0028, 0.028, 0.28, 2.6]}, "second": {"300 K": [0.0018, 0.018, 0.18, 1.7], "600 K": [0.0012, 0.012, 0.12, 1.1], "900 K": [0.00085, 0.0085, 0.085, 0.78]}, "third": {"300 K": [0.00086, 0.0086, 0.085, 0.77], "600 K": [0.00066, 0.0066, 0.065, 0.63], "900 K": [0.00058, 0.0058, 0.058, 0.57]}}, "fermi_level_above_the_conduction_band_bottom_eV": {"300 K": [-0.17, -0.12, -0.05, 0.01], "600 K": [-0.4, -0.28, -0.16, -0.03], "900 K": [-0.64, -0.46, -0.28, -0.09]}, "conductivity_mass_in_electron_masses": {"300 K": [9.5, 9.5, 9.6, 10], "600 K": [14, 14, 14, 16], "900 K": [20, 20, 20, 21]}, "seebeck_mass_in_electron_masses": {"300 K": [8.2, 8.2, 8.2, 7.3], "600 K": [5.2, 5.2, 5.2, 4.7], "900 K": [4.1, 4.1, 4.0, 3.7]}, "highest_power_factor_over_relaxation_time_1e10_W_per_m_K2_s": {"300 K": 7.9, "600 K": 7.0, "900 K": 6.2}, "doping_at_that_power_factor_per_cm3": {"300 K": 8e+20, "600 K": 1e+21, "900 K": 1e+21}, "seebeck_coefficient_at_that_power_factor_microvolt_per_K": {"300 K": -190, "600 K": -200, "900 K": -218}, "gap_of_these_bands_eV": 5.3}, "ground_state": {"method": "r²SCAN", "program": "dft", "energy_above_hull_meV_per_atom": 0, "magnetic_order": "none"}, "notes_on_the_results": {"notes": ["The electrons are so heavy that they may hop rather than move in bands, which the calculation assumes.", "The bands are r²SCAN's, corrected by a fit to HSE06's own levels at 37 k-points. Near the edges the fit misses a point that is left out of it by about 5 meV, on average.", "The bands have a gap of 5.30 eV, against a gap of 3.82 eV in r²SCAN with spin–orbit coupling.", "Within 0.3 eV of their bottom, the conduction bands have minima at Γ (one valley), at Γ (one valley, 0.02 eV higher), at a point near k = (1.03, 0, −0.29) (2 valleys, 0.20 eV higher) and at the zone-boundary point k = (1, 0, −0.5) (one valley, 0.25 eV higher). Here k is in the reciprocal axes of the conventional cell. Valleys with a barrier of under 15 meV between them count as one.", "The highest power factor is sought among the dopings of 10¹⁷ to 10²¹ per cm³ that give the coefficient the carriers' own sign, and leave the Fermi level within 0.5 eV of the gap. At 900 K it is still rising at one of those limits.", "The remaining notes are on the crystal's structure and ground state.", "The crystal's relaxation moved far from the starting structure."]}, "run_times": {"this_property": ["r²SCAN+SOC single point with band energies, 4 runs (26 atoms, 3×3×3 k-mesh): from 41 s (bands at 7 k-points) to 1.9 min (bands at 32 k-points) on 16 vCPUs (Intel Xeon), summing to 5.3 min.", "Gaussian-process model of a hybrid's correction to the bands, 3 runs: 2 s each on 4 vCPUs, summing to 6 s.", "HSE06+SOC single point with band energies, 4 runs (26 atoms, 16 k-points, light settings): from 3.3 min (bands at 6 k-points) to 4.8 min (bands at 9 k-points) on 32 vCPUs (Intel Xeon), summing to 16 min.", "BoltzTraP2, band interpolation and Boltzmann transport (26 atoms, 30 bands, 58 irreducible k-points): 8 s on 4 vCPUs (Intel Xeon).", "BoltzTraP2, band interpolation and search for valleys (26 atoms, 30 bands, 58 irreducible k-points): 3 s on 4 vCPUs (Intel Xeon).", "Together these used 10 vCPU-hours."]}}